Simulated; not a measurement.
{"formula": "BiMn(BO3)2", "space_group": "P-1", "property": "phonon spectrum", "method": {"name": "harmonic phonons by finite displacements in r²SCAN+U", "program": "The DFT code for the forces and phonopy 4.13 for the interpolation, with our own scripts for the force constants and sums", "known_error": "In our tests of r²SCAN on magnetic insulators, mostly with a U, the highest optical frequency at Γ, without any longitudinal shift, was typically 1% from the measured one and at worst 35% (17 crystals), and the entropy, which lacks the spins' part, up to 22% too low (4)."}, "notes": ["The force constants are from frozen waves at 8 distinct wavevectors, on a superlattice that is at least 9 Å across.", "The LO–TO splitting is from Born charges and ε∞ found by perturbation theory with PBEsol+U, on the crystal as relaxed in PBEsol+U, with a U of 3.9 eV on Mn, so the longitudinal modes and the highest frequency are less sure than the rest.", "The optical frequencies at Γ are without the shift of the longitudinal modes.", "The sums over the modes are given whether or not the crystal survives to each temperature, and leave out anharmonicity, thermal expansion and the spins' part.", "An instability between the calculated wavevectors could be missed, as could a weak one to a uniform strain.", "The Debye temperature is that of a Debye spectrum with the same mean frequency, and can lie far from the usual one, which rests on the sound waves.", "The dispersion's lines are in the reciprocal axes of the conventional cell, and run from Γ up to the wave that doubles the primitive cell. A point with * is interpolated, which is least sure for the lowest branches, and can make a real mode imaginary. At ζ = 0 the longitudinal modes have their shift for that direction. On a superlattice under 10 Å across, a low mode with * can be off by half or more, as one was in our test of HfVGe. Here the interpolation may well make the lowest modes too soft.", "Wavevectors q are in the reciprocal axes of the conventional cell.", "The vibrations are calculated without spin–orbit coupling, which can shift them with such heavy atoms.", "The remaining notes are on the crystal's structure and ground state.", "In our tests on oxides, the gap in r²SCAN with a U missed measured ones by 0.5 eV on average, and was about as often too wide as too narrow.", "r²SCAN+U can choose the wrong magnetic order, or give one to a crystal that really has none.", "With a U, an order of the d orbitals can distort a crystal far more than it really does."], "caution": "Some of these results are doubtful; see the notes after them.", "structure": {"cell": {"a": 4.756, "b": 4.885, "c": 5.881, "alpha": 90.99, "beta": 111.99, "gamma": 117.88}, "sites": [["Bi", "1a", 0, 0, 0], ["Mn", "1g", 0, 0.5, 0.5], ["B", "2i", 0.4861, 0.2521, 0.7189], ["O", "2i", 0.2179, 0.4881, 0.2813], ["O", "2i", 0.22, 0.2963, 0.7231], ["O", "2i", 0.4629, 0.9671, 0.7385]], "relaxed_in": "r²SCAN+U (U = 1.7 eV on Mn)", "starting_structure": "a calculated one from the Alexandria database"}, "values": {"has_imaginary_modes": false, "highest_frequency_cm-1": 1372, "optical_frequencies_at_gamma_cm-1": [88, 120, 138, 163, 185, 210, 221, 236, 268, 269, 321, 353, 376, 410, 439, 596, 610, 624, 626, 713, 734, 937, 939, 1160, 1166, 1257, 1299], "highest_longitudinal_frequency_at_gamma_cm-1": 1356, "frequencies_at_zone_boundary_cm-1": {"q = (1/2, 0, 0)": [42, 76, 80, 132, 138, 156, 180, 218, 237, 240, 271, 283, 286, 334, 347, 360, 377, 400, 592, 592, 636, 648, 721, 726, 930, 941, 1177, 1268, 1286, 1308], "q = (1/2, 1/2, 1/2)": [43, 71, 81, 136, 161, 164, 208, 212, 224, 237, 248, 279, 293, 320, 359, 366, 378, 398, 588, 595, 638, 645, 721, 726, 931, 938, 1184, 1237, 1280, 1328], "q = (1/2, 0, 1/2)": [55, 77, 97, 107, 115, 173, 196, 218, 234, 239, 248, 262, 278, 289, 361, 367, 405, 422, 578, 604, 617, 675, 717, 728, 929, 942, 1212, 1227, 1286, 1299], "q = (0, 1/2, 1/2)": [56, 71, 78, 128, 136, 175, 188, 213, 218, 236, 236, 262, 296, 309, 371, 377, 416, 416, 595, 614, 623, 624, 718, 728, 936, 940, 1167, 1177, 1276, 1372], "q = (0, 0, 1/2)": [65, 69, 115, 119, 122, 148, 175, 176, 214, 234, 246, 266, 269, 307, 331, 410, 420, 476, 591, 602, 617, 650, 741, 758, 937, 941, 1152, 1175, 1270, 1287], "q = (0, 1/2, 0)": [65, 75, 105, 115, 117, 176, 180, 207, 220, 237, 244, 259, 272, 313, 328, 385, 424, 451, 588, 610, 617, 647, 717, 727, 932, 943, 1154, 1193, 1326, 1328], "q = (1/2, 1/2, 0)": [76, 78, 92, 93, 123, 178, 193, 216, 229, 251, 266, 275, 288, 290, 325, 339, 414, 432, 569, 620, 621, 662, 717, 727, 930, 939, 1192, 1225, 1291, 1320]}, "dispersion_cm-1": {"(ζ, 0, 0)": {"ζ = 0": [0, 0, 0, 91, 120, 150, 173, 185, 212, 221, 264, 269, 296, 321, 353, 389, 439, 449, 597, 610, 624, 629, 717, 734, 937, 939, 1166, 1257, 1269, 1299], "ζ = 1/4*": [50, 64, 80, 122, 131, 139, 188, 208, 213, 238, 259, 272, 305, 314, 333, 382, 406, 428, 585, 608, 630, 641, 719, 731, 933, 943, 1171, 1264, 1286, 1293], "ζ = 1/2": [42, 76, 80, 132, 138, 156, 180, 218, 237, 240, 271, 283, 286, 334, 347, 360, 377, 400, 592, 592, 636, 648, 721, 726, 930, 941, 1177, 1268, 1286, 1308]}, "(0, ζ, 0)": {"ζ = 0": [0, 0, 0, 89, 134, 146, 165, 185, 211, 221, 248, 269, 308, 321, 353, 405, 419, 439, 601, 610, 624, 634, 716, 734, 937, 940, 1166, 1167, 1299, 1345], "ζ = 1/4*": [44, 57, 94, 101, 133, 151, 163, 201, 213, 242, 249, 268, 287, 306, 344, 392, 425, 432, 597, 609, 618, 646, 719, 729, 936, 940, 1160, 1181, 1306, 1343], "ζ = 1/2": [65, 75, 105, 115, 117, 176, 180, 207, 220, 237, 244, 259, 272, 313, 328, 385, 424, 451, 588, 610, 617, 647, 717, 727, 932, 943, 1154, 1193, 1326, 1328]}, "(0, 0, ζ)": {"ζ = 0": [0, 0, 0, 95, 120, 162, 178, 185, 211, 221, 268, 269, 287, 321, 353, 387, 439, 455, 597, 610, 624, 626, 734, 752, 937, 940, 1160, 1166, 1260, 1299], "ζ = 1/4*": [46, 48, 81, 106, 120, 161, 176, 181, 214, 226, 250, 263, 291, 313, 335, 407, 422, 469, 594, 608, 614, 642, 738, 755, 937, 940, 1155, 1172, 1264, 1294], "ζ = 1/2": [65, 69, 115, 119, 122, 148, 175, 176, 214, 234, 246, 266, 269, 307, 331, 410, 420, 476, 591, 602, 617, 650, 741, 758, 937, 941, 1152, 1175, 1270, 1287]}}, "density_of_states": {"bin_width_cm-1": 100, "percent_of_modes": [10, 14, 20, 10, 6, 4, 10, 7, 0, 7, 0, 4, 6, 3]}, "mean_frequency_cm-1": 498, "mean_frequency_by_element_cm-1": {"Bi": 92, "Mn": 276, "B": 880, "O": 476}, "debye_temperature_of_the_mean_frequency_K": 956, "widest_gap_cm-1": 207, "branch_groups": [{"branches": 18, "range_cm-1": [0, 476], "kinetic_energy_percent": {"O": 60, "Bi": 17, "Mn": 16}}, {"branches": 4, "range_cm-1": [569, 675], "kinetic_energy_percent": {"O": 88}}, {"branches": 2, "range_cm-1": [713, 758], "kinetic_energy_percent": {"B": 70, "O": 29}}, {"branches": 2, "range_cm-1": [927, 945], "kinetic_energy_percent": {"O": 99}}, {"branches": 4, "range_cm-1": [1152, 1372], "kinetic_energy_percent": {"B": 74, "O": 26}}], "zero_point_energy_meV_per_atom": 92.7, "vibrational_free_energy_meV_per_atom": {"50 K": 92, "100 K": 91, "200 K": 82, "298 K": 67, "600 K": -10, "1000 K": -163}, "vibrational_entropy_J_per_K_mol_atoms": {"50 K": 1.5, "100 K": 4.8, "200 K": 11.7, "298 K": 17.5, "600 K": 30.8, "1000 K": 42.3}, "isochoric_heat_capacity_J_per_K_mol_atoms": {"50 K": 2.9, "100 K": 7.1, "200 K": 12.8, "298 K": 16.3, "600 K": 21.4, "1000 K": 23.4}, "isochoric_specific_heat_at_298_K_J_per_g_K": 0.427, "mean_on_site_force_constant_N_per_m": {"Bi": 149, "Mn": 308, "B": 595, "O": 306}, "rms_displacement_along_one_axis_at_298_K_Å": null, "rms_displacement_along_one_axis_at_0_K_Å": null, "rms_displacement_by_axis_at_298_K_Å": null}, "ground_state": {"method": "r²SCAN+U", "program": "dft", "energy_above_hull_meV_per_atom": 23, "magnetic_order": "antiferromagnetic"}, "notes_on_the_results": {"notes": ["No mode is imaginary at the wavevectors that were calculated. Between them the interpolation dips to 13i cm⁻¹ in a few modes, which is probably its own error.", "The zone's boundary is listed only where a wave doubles the cell. The softest mode there has 74% of its kinetic energy on Bi and 17% on O. Bi moves furthest.", "The displacements are unsettled and may be far off, and the sums at 50 to 200 K are less sure than the rest, since they rest on the longest waves, which the interpolation makes too soft.", "The forces are those of its calculated antiferromagnetic order at 0 K.", "Its d or f orbitals are ordered, and how its modes split depends on which of their states the search found.", "The remaining notes are on the crystal's structure and ground state.", "The crystal's relaxation began in space group R-3 with 10 atoms in the primitive cell, and didn't keep that symmetry."]}, "run_times": {"this_property": ["r²SCAN+U single point, 153 runs (spin-polarised): from 11 s (20 atoms, 128 k-points) to 46 s (40 atoms, 4×4×4 k-mesh) on 16 vCPUs (AMD EPYC), summing to 78 min.", "PBEsol+U single point, 4 runs (20 atoms, spin-polarised): from 7 s (24 k-points, light settings) to 15 s (48 k-points) on 4 vCPUs (AMD EPYC), summing to 47 s.", "PBEsol+U single point, 2 runs (20 atoms, 192 k-points, spin-polarised): 9 to 13 s each on 16 vCPUs (AMD EPYC).", "PBEsol+U search for the lowest filling of the orbitals, 2 runs (20 atoms, 18 k-points, spin-polarised, light settings): 9 to 10 s each on 4 vCPUs (AMD EPYC).", "PBEsol+U relaxation (20 atoms, 90 k-points, spin-polarised, 6 steps): 24 s on 16 vCPUs (AMD EPYC).", "PBEsol+U single point with band energies, 3 runs (20 atoms, 192 k-points, spin-polarised): from 16 s (bands at 29 k-points) to 26 s (bands at 293 k-points) on 16 vCPUs (AMD EPYC), summing to 60 s.", "PBEsol+U DFPT permittivity and Born charges with their ground state (20 atoms, 120 k-points, further k-points of its own for the field's response, spin-polarised): 76 s on 16 vCPUs (AMD EPYC).", "phonopy, phonon spectrum and thermal properties from given force constants (10 atoms): 9 s on 4 vCPUs (Intel Xeon).", "phonopy, phonon density of states from given force constants (10 atoms): 5 s on 4 vCPUs (Intel Xeon).", "phonopy, phonon dispersion from given force constants (10 atoms): 2 s on 4 vCPUs (Intel Xeon).", "Together these used 22 vCPU-hours."]}}